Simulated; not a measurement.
{"formula": "TlHP2O7", "space_group": "P2_1/c", "property": "phonon spectrum", "method": {"name": "harmonic phonons by finite displacements in r²SCAN", "program": "The DFT code for the forces and phonopy 4.13 for the interpolation, with our own scripts for the force constants and sums", "known_error": "In our tests of r²SCAN on insulators without moments, the highest optical frequency at Γ, without any longitudinal shift, was typically 1.3% from the measured one (91 crystals) and the entropy at 298 K 1.2% (62), with nine in ten within about 6 and 4%, but one soft polar mode was 30% too low."}, "notes": ["The force constants are from frozen waves at 8 distinct wavevectors, on a superlattice that is at least 14 Å across.", "The LO–TO splitting is from Born charges and ε∞ found by perturbation theory with r²SCAN.", "The optical frequencies at Γ are without the shift of the longitudinal modes.", "The sums over the modes are given whether or not the crystal survives to each temperature, and leave out anharmonicity and thermal expansion.", "An instability between the calculated wavevectors could be missed, as could a weak one to a uniform strain.", "The Debye temperature is that of a Debye spectrum with the same mean frequency, and can lie far from the usual one, which rests on the sound waves.", "The dispersion's lines are in the reciprocal axes of the conventional cell, and run from Γ up to the wave that doubles the primitive cell. A point with * is interpolated, which is least sure for the lowest branches, and can make a real mode imaginary. At ζ = 0 the longitudinal modes have their shift for that direction. Only the lowest and the highest modes are listed, and … stands for the rest.", "Wavevectors q are in the reciprocal axes of the conventional cell.", "The vibrations are calculated without spin–orbit coupling, which can shift them with such heavy atoms.", "The remaining notes are on the crystal's structure and ground state.", "The gap in r²SCAN is typically 20 to 30% too narrow, by our tests."], "values": {"has_imaginary_modes": false, "highest_frequency_cm-1": 3432, "optical_frequencies_at_gamma_cm-1": [50, 52, 53, 53, 59, 62, 65, 69, 71, 82, 85, 91, 92, 94, 99, 101, 108, 108, 112, 120, 122, 123, 132, 136, 139, 140, 146, 148, 161, 163, 167, 178, 182, 195, 206, 206, 210, 218, 249, 259, 261, 264, 279, 290, 293, 308, 316, 318, 319, 331, 338, 341, 354, 366, 372, 373, 374, 391, 394, 395, 397, 437, 441, 447, 450, 476, 479, 490, 490, 494, 500, 500, 509, 522, 526, 527, 528, 555, 556, 558, 559, 592, 596, 604, 604, 648, 649, 670, 673, 711, 716, 723, 731, 905, 911, 921, 936, 966, 971, 985, 989, 999, 1007, 1018, 1020, 1031, 1035, 1041, 1046, 1050, 1063, 1067, 1091, 1124, 1127, 1130, 1140, 1140, 1149, 1150, 1168, 1169, 1197, 1204, 1231, 3396, 3397, 3425, 3425], "highest_longitudinal_frequency_at_gamma_cm-1": 3432, "frequencies_at_zone_boundary_cm-1": {"q = (1/2, 0, 0)": [26, 34, 42, 45, 53, 59, 63, 64, 66, 77, 79, 83, 86, 88, 92, 93, 94, 95, 100, 106, 108, 110, 116, 123, 124, 128, 132, 132, 142, 143, 145, 163, 167, 169, 169, 183, 203, 205, 207, 211, 223, 249, 252, 259, 263, 283, 287, 296, 307, 310, 315, 319, 331, 332, 338, 340, 367, 368, 372, 374, 392, 399, 401, 405, 440, 442, 446, 453, 477, 480, 494, 500, 506, 509, 509, 512, 522, 525, 527, 533, 552, 555, 559, 560, 592, 600, 603, 605, 658, 665, 668, 668, 714, 719, 723, 724, 908, 920, 936, 939, 976, 976, 984, 987, 999, 1002, 1017, 1024, 1034, 1045, 1046, 1050, 1057, 1061, 1072, 1111, 1123, 1132, 1133, 1137, 1149, 1150, 1154, 1174, 1182, 1186, 1214, 1238, 3396, 3398, 3424, 3429], "q = (0, 1/2, 1/2)": [33, 33, 42, 42, 53, 53, 56, 56, 67, 67, 72, 72, 91, 91, 94, 94, 103, 103, 108, 108, 109, 109, 121, 121, 123, 123, 131, 131, 145, 145, 147, 147, 177, 177, 187, 187, 199, 199, 200, 200, 246, 246, 262, 262, 281, 281, 282, 282, 313, 313, 319, 319, 333, 333, 345, 345, 370, 370, 373, 373, 395, 395, 398, 398, 444, 444, 445, 445, 489, 489, 489, 489, 495, 495, 498, 498, 526, 526, 529, 529, 558, 558, 559, 559, 598, 598, 604, 604, 658, 658, 661, 661, 718, 718, 726, 726, 913, 913, 927, 927, 974, 974, 985, 985, 1014, 1014, 1016, 1016, 1037, 1037, 1044, 1044, 1073, 1073, 1075, 1075, 1130, 1130, 1134, 1134, 1137, 1137, 1162, 1162, 1193, 1193, 1238, 1238, 3412, 3412, 3417, 3417], "q = (0, 1/2, 0)": [36, 36, 40, 40, 55, 55, 58, 58, 66, 66, 74, 74, 85, 85, 98, 98, 101, 101, 102, 102, 111, 111, 118, 118, 126, 126, 134, 134, 141, 141, 153, 153, 158, 158, 188, 188, 195, 195, 210, 210, 241, 241, 265, 265, 271, 271, 291, 291, 311, 311, 321, 321, 333, 333, 348, 348, 370, 370, 375, 375, 396, 396, 397, 397, 443, 443, 446, 446, 487, 487, 491, 491, 496, 496, 498, 498, 527, 527, 531, 531, 557, 557, 564, 564, 600, 600, 603, 603, 657, 657, 662, 662, 718, 718, 725, 725, 908, 908, 929, 929, 970, 970, 989, 989, 1010, 1010, 1018, 1018, 1038, 1038, 1042, 1042, 1060, 1060, 1079, 1079, 1127, 1127, 1139, 1139, 1140, 1140, 1169, 1169, 1186, 1186, 1238, 1238, 3411, 3411, 3423, 3423], "q = (1/2, 1/2, 0)": [37, 37, 49, 49, 56, 56, 73, 73, 79, 79, 82, 82, 88, 88, 90, 90, 95, 95, 102, 102, 108, 108, 119, 119, 122, 122, 129, 129, 140, 140, 148, 148, 164, 164, 181, 181, 198, 198, 210, 210, 241, 241, 258, 258, 270, 270, 289, 289, 310, 310, 317, 317, 334, 334, 337, 337, 369, 369, 376, 376, 395, 395, 403, 403, 442, 442, 449, 449, 486, 486, 488, 488, 505, 505, 510, 510, 525, 525, 526, 526, 555, 555, 563, 563, 597, 597, 604, 604, 660, 660, 668, 668, 716, 716, 726, 726, 911, 911, 938, 938, 977, 977, 984, 984, 997, 997, 1024, 1024, 1041, 1041, 1051, 1051, 1064, 1064, 1082, 1082, 1126, 1126, 1139, 1139, 1142, 1142, 1165, 1165, 1178, 1178, 1235, 1235, 3413, 3413, 3413, 3413], "q = (1/2, 1/2, 1/2)": [40, 40, 48, 48, 52, 52, 67, 67, 73, 73, 79, 79, 91, 91, 92, 92, 102, 102, 103, 103, 110, 110, 119, 119, 127, 127, 130, 130, 147, 147, 152, 152, 165, 165, 179, 179, 198, 198, 205, 205, 245, 245, 254, 254, 277, 277, 284, 284, 313, 313, 315, 315, 334, 334, 336, 336, 368, 368, 382, 382, 393, 393, 403, 403, 445, 445, 445, 445, 487, 487, 488, 488, 503, 503, 511, 511, 523, 523, 527, 527, 556, 556, 561, 561, 598, 598, 602, 602, 662, 662, 667, 667, 717, 717, 724, 724, 911, 911, 945, 945, 977, 977, 985, 985, 1007, 1007, 1016, 1016, 1038, 1038, 1047, 1047, 1074, 1074, 1075, 1075, 1127, 1127, 1133, 1133, 1144, 1144, 1162, 1162, 1184, 1184, 1230, 1230, 3412, 3412, 3414, 3414], "q = (0, 0, 1/2)": [42, 42, 46, 46, 51, 51, 55, 55, 68, 68, 73, 73, 78, 78, 87, 87, 95, 95, 102, 102, 115, 115, 118, 118, 119, 119, 136, 136, 146, 146, 160, 160, 174, 174, 187, 187, 199, 199, 209, 209, 244, 244, 263, 263, 272, 272, 292, 292, 310, 310, 317, 317, 332, 332, 349, 349, 367, 367, 375, 375, 394, 394, 397, 397, 439, 439, 449, 449, 478, 478, 490, 490, 497, 497, 504, 504, 525, 525, 528, 528, 555, 555, 558, 558, 594, 594, 608, 608, 650, 650, 671, 671, 713, 713, 729, 729, 913, 913, 928, 928, 973, 973, 982, 982, 1009, 1009, 1020, 1020, 1033, 1033, 1044, 1044, 1057, 1057, 1094, 1094, 1126, 1126, 1135, 1135, 1142, 1142, 1158, 1158, 1203, 1203, 1233, 1233, 3396, 3396, 3426, 3426], "q = (1/2, 0, 1/2)": [46, 46, 51, 51, 59, 59, 66, 66, 73, 73, 78, 78, 83, 83, 88, 88, 95, 95, 102, 102, 106, 106, 117, 117, 127, 127, 138, 138, 145, 145, 158, 158, 165, 165, 181, 181, 197, 197, 212, 212, 245, 245, 252, 252, 270, 270, 291, 291, 307, 307, 315, 315, 330, 330, 340, 340, 366, 366, 377, 377, 394, 394, 403, 403, 441, 441, 450, 450, 478, 478, 498, 498, 504, 504, 515, 515, 524, 524, 529, 529, 553, 553, 560, 560, 595, 595, 604, 604, 663, 663, 668, 668, 716, 716, 724, 724, 910, 910, 951, 951, 978, 978, 992, 992, 1004, 1004, 1014, 1014, 1036, 1036, 1048, 1048, 1062, 1062, 1098, 1098, 1123, 1123, 1135, 1135, 1143, 1143, 1157, 1157, 1193, 1193, 1218, 1218, 3397, 3397, 3426, 3426]}, "dispersion_cm-1": {"(ζ, 0, 0)": {"ζ = 0": [0, 0, 0, 50, 52, 53, 53, 59, 62, 65, 69, 71, 82, 85, 92, 92, 94, "…", 1240, 3396, 3397, 3425, 3432], "ζ = 1/4*": [20, 26, 48, 49, 49, 58, 61, 64, 67, 71, 72, 72, 80, 86, 90, "…", 1239, 3396, 3397, 3424, 3430], "ζ = 1/2": [26, 34, 42, 45, 53, 59, 63, 64, 66, 77, 79, 83, 86, 88, 92, "…", 1238, 3396, 3398, 3424, 3429]}, "(0, ζ, 0)": {"ζ = 0": [0, 0, 0, 50, 52, 53, 53, 59, 62, 65, 69, 71, 82, 85, 91, 92, 94, "…", 1240, 3397, 3418, 3425, 3425], "ζ = 1/4*": [21, 22, 44, 45, 50, 52, 56, 59, 62, 69, 70, 70, 81, 88, 93, "…", 1239, 3401, 3419, 3420, 3426], "ζ = 1/2": [36, 36, 40, 40, 55, 55, 58, 58, 66, 66, 74, 74, 85, 85, 98, 98, 101, 101, 102, 102, 111, 111, 118, 118, 126, 126, 134, 134, 141, 141, "…", 1169, 1169, 1186, 1186, 1237, 1237, 3411, 3411, 3423, 3423]}, "(0, 0, ζ)": {"ζ = 0": [0, 0, 0, 50, 52, 53, 53, 59, 62, 65, 69, 71, 82, 85, 92, 94, 94, "…", 1234, 3396, 3397, 3425, 3427], "ζ = 1/4*": [23, 28, 36, 48, 51, 53, 54, 60, 62, 65, 70, 73, 79, 83, 85, "…", 1234, 3396, 3397, 3425, 3427], "ζ = 1/2": [42, 42, 46, 46, 51, 51, 55, 55, 68, 68, 73, 73, 78, 78, 87, 87, 95, 95, 102, 102, 115, 115, 119, 119, 119, 119, 136, 136, 146, 146, "…", 1158, 1158, 1203, 1203, 1233, 1233, 3397, 3397, 3426, 3426]}}, "density_of_states": {"bin_width_cm-1": 200, "percent_of_modes": [28, 19, 17, 8, 6, 16, 2, 0, 0, 0, 0, 0, 0, 0, 0, 0, 1, 2]}, "mean_frequency_cm-1": 592, "mean_frequency_by_element_cm-1": {"Tl": 109, "H": 1631, "P": 629, "O": 502}, "debye_temperature_of_the_mean_frequency_K": 1135, "widest_gap_cm-1": 2148, "branch_groups": [{"branches": 48, "range_cm-1": [0, 296], "kinetic_energy_percent": {"O": 62, "Tl": 24, "P": 13}}, {"branches": 4, "range_cm-1": [306, 321], "kinetic_energy_percent": {"O": 83, "P": 14}}, {"branches": 4, "range_cm-1": [330, 355], "kinetic_energy_percent": {"O": 85, "P": 13}}, {"branches": 4, "range_cm-1": [365, 382], "kinetic_energy_percent": {"O": 87, "P": 10}}, {"branches": 4, "range_cm-1": [391, 405], "kinetic_energy_percent": {"O": 94}}, {"branches": 4, "range_cm-1": [437, 453], "kinetic_energy_percent": {"O": 73, "P": 21}}, {"branches": 12, "range_cm-1": [476, 540], "kinetic_energy_percent": {"O": 72, "P": 25}}, {"branches": 4, "range_cm-1": [552, 566], "kinetic_energy_percent": {"O": 78, "P": 19}}, {"branches": 4, "range_cm-1": [592, 610], "kinetic_energy_percent": {"O": 77, "P": 21}}, {"branches": 4, "range_cm-1": [648, 674], "kinetic_energy_percent": {"H": 78, "O": 17}}, {"branches": 4, "range_cm-1": [711, 731], "kinetic_energy_percent": {"P": 48, "O": 45}}, {"branches": 4, "range_cm-1": [905, 957], "kinetic_energy_percent": {"O": 77, "P": 23}}, {"branches": 8, "range_cm-1": [966, 1024], "kinetic_energy_percent": {"O": 74, "P": 24}}, {"branches": 20, "range_cm-1": [1031, 1248], "kinetic_energy_percent": {"O": 53, "P": 29, "H": 17}}, {"branches": 4, "range_cm-1": [3396, 3432], "kinetic_energy_percent": {"H": 94}}], "zero_point_energy_meV_per_atom": 110.0, "vibrational_free_energy_meV_per_atom": {"50 K": 110, "100 K": 108, "200 K": 98, "298 K": 82, "600 K": 5, "1000 K": -147}, "vibrational_entropy_J_per_K_mol_atoms": {"50 K": 2.2, "100 K": 5.9, "200 K": 12.5, "298 K": 18.0, "600 K": 30.7, "1000 K": 41.8}, "isochoric_heat_capacity_J_per_K_mol_atoms": {"50 K": 3.7, "100 K": 7.2, "200 K": 12.1, "298 K": 15.4, "600 K": 20.6, "1000 K": 22.8}, "isochoric_specific_heat_at_298_K_J_per_g_K": 0.447, "mean_on_site_force_constant_N_per_m": {"Tl": 228, "H": 247, "P": 998, "O": 376}, "rms_displacement_along_one_axis_at_298_K_Å": {"Tl": 0.092, "H": 0.214, "P": 0.098, "O": 0.139}, "rms_displacement_along_one_axis_at_0_K_Å": {"Tl": 0.033, "H": 0.145, "P": 0.045, "O": 0.067}, "rms_displacement_by_axis_at_298_K_Å": {"Tl": {"a": 0.1, "b": 0.082, "c": 0.098}, "H": {"a": 0.215, "b": 0.169, "c": 0.26}, "P": {"a": 0.097, "b": 0.091, "c": 0.108}, "O": {"a": 0.145, "b": 0.134, "c": 0.144}}}, "structure": {"cell": {"a": 7.278, "b": 9.026, "c": 9.928, "beta": 119.35}, "sites": [["Tl", "4e", 0.0246, 0.2074, -0.0011], ["H", "4e", 0.444, 0.5558, 0.7892], ["P", "4e", 0.0606, 0.0067, 0.7358], ["P", "4e", 0.442, 0.6415, 0.2675], ["O", "4e", -0.0031, 0.5067, 0.3631], ["O", "4e", 0.0606, 0.1709, 0.7036], ["O", "4e", 0.0708, 0.0855, 0.4049], ["O", "4e", 0.2992, 0.5528, 0.3208], ["O", "4e", 0.3221, 0.7235, 0.6735], ["O", "4e", 0.3641, 0.1808, 0.0845], ["O", "4e", 0.4833, 0.5368, 0.1609]], "relaxed_in": "r²SCAN", "starting_structure": "a measured one from the Crystallography Open Database"}, "ground_state": {"method": "r²SCAN", "program": "dft", "energy_above_hull_meV_per_atom": 0, "magnetic_order": "none"}, "notes_on_the_results": {"notes": ["The zone's boundary is listed only where a wave doubles the cell. The softest mode there has 48% of its kinetic energy on Tl, 39% on O and 12% on P. O moves furthest."]}, "run_times": {"this_property": ["r²SCAN single point, 300 runs: from 9 s (44 atoms, 32 k-points) to 1.8 min (88 atoms, 16 k-points) on 16 vCPUs, summing to 3.7 h.", "r²SCAN DFPT permittivity and Born charges with their ground state (44 atoms, 24 k-points, further k-points of its own for the field's response): 39 s on 16 vCPUs (AMD EPYC).", "phonopy, phonon spectrum and thermal properties from given force constants (44 atoms): 32 s on 4 vCPUs (Intel Xeon).", "phonopy, phonon density of states from given force constants (44 atoms): 4 s on 4 vCPUs (Intel Xeon).", "phonopy, phonon dispersion from given force constants (44 atoms): 4 s on 4 vCPUs (Intel Xeon).", "Together these used 59 vCPU-hours."]}}